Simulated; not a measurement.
{"formula": "Ag2IrO4", "space_group": "C2/m", "property": "a calculation that gave no result", "of": {"calculation": "magnetocrystalline anisotropy", "settings": {"functional": "r2SCAN", "self-consistent": false}}, "method": {"name": "magnetocrystalline anisotropy, for the crystal as relaxed in r²SCAN", "program": "dft"}, "notes": ["The remaining notes are on the crystal's structure and ground state.", "Without a U, r²SCAN can turn an insulating oxide or halide with moments into a metal.", "The magnetic orders were compared without spin–orbit coupling, which is strong on Ir, and can change which is lowest.", "r²SCAN can give a metal moments that are too large, or that the real one lacks, and can choose the wrong order."], "caution": "The crystal's structure or ground state is in some doubt; see the notes after the results.", "structure": {"cell": {"a": 12.238, "b": 3.099, "c": 5.064, "beta": 111.99}, "sites": [["Ag", "4i", 0.3052, 0, 0.3399], ["Ir", "2a", 0, 0, 0], ["O", "4i", 0.1463, 0, 0.9676], ["O", "4i", 0.4504, 0, 0.7359]], "relaxed_in": "r²SCAN", "starting_structure": "a calculated one from the Alexandria database"}, "ground_state": {"method": "r²SCAN", "program": "dft", "energy_above_hull_meV_per_atom": 2, "magnetic_order": "ferromagnetic", "kind_of_order_is_decided_in_this_method": false}, "notes_on_the_results": {"notes": ["The anisotropy is not settled, since the spins' response to spin–orbit coupling could not be solved.", "The remaining notes are on the crystal's structure and ground state.", "The magnetic order is undecided, since the lowest states are too close to rank with confidence.", "Spin–orbit coupling takes the ground state's largest spin moment from 0.33 to 0.20 μB."]}, "run_times": {"this_calculation": ["r²SCAN single point with force-theorem magnetic anisotropy, stopped by an error (7 atoms, 450 k-points, spin-polarised): 28 s on 16 vCPUs (AMD EPYC)."]}}